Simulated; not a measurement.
{"formula": "Ni5Pd3", "space_group": "P4/mmm", "property": "Bader charges", "method": {"name": "r²SCAN, with Bader's analysis of the density", "program": "our DFT code", "known_error": "In our tests on over 100 crystals, our DFT code's and VASP's mean charges of an element differed by 0.01 e in the median, and by about 0.3 e at most, in perchlorates, where our DFT code's match a calculation with all the electrons."}, "notes": ["Sites are numbered by element in the order of the structure's list, and are given only where an element's atoms differ by 0.05 e or more.", "A Bader charge is not an oxidation state: in a salt it's usually smaller, and in an alloy it also counts how the atoms share the space.", "Our own script averages the atoms' charges, and gives any maximum of the density on a bond between two like atoms of a non-metal or metalloid to those atoms.", "Electrons between the atoms, as in an electride, count as an atom's unless the density has a maximum there.", "The remaining notes are on the crystal's structure and ground state.", "r²SCAN can give a metal moments that are too large, or that the real one lacks, and can choose the wrong order."], "caution": "The crystal's structure or ground state is in some doubt; see the notes after the results.", "structure": {"cell": {"a": 2.633, "c": 14.163}, "sites": [["Ni", "1a", 0, 0, 0], ["Ni", "2g", 0, 0, 0.2229], ["Ni", "2h", 0.5, 0.5, 0.1129], ["Pd", "1b", 0, 0, 0.5], ["Pd", "2h", 0.5, 0.5, 0.3507]], "relaxed_in": "r²SCAN", "starting_structure": "a calculated one from the Alexandria database"}, "values": {"mean_charges_e": {"Ni": 0.06, "Pd": -0.1}, "charges_of_unlike_sites_e": {"Ni1": -0.02, "Ni2": 0.16, "Ni3": 0.0, "Pd1": -0.04, "Pd2": -0.13}, "mean_basin_volumes_Å3": {"Ni": 10.9, "Pd": 14.6}}, "ground_state": {"method": "r²SCAN", "program": "our DFT code", "energy_above_hull_meV_per_atom": 48, "magnetic_order": "ferromagnetic", "kind_of_order_is_decided_in_this_method": false}, "notes_on_the_results": {"notes": ["The remaining notes are on the crystal's structure and ground state.", "The magnetic order is undecided, since the lowest states are too close to rank with confidence."]}, "run_times": {"this_property": ["Our DFT code, r²SCAN single point with Bader charges (8 atoms, 900 k-points, spin-polarised): 91 s on 4 vCPUs (AMD EPYC)."]}}